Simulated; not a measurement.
{"formula": "Rb4LuSbCl12", "space_group": "P4/mmm", "property": "relaxed structure and formation energy", "method": {"name": "r²SCAN+rVV10", "program": "dft"}, "notes": ["A learned potential took the relaxation's first steps, and DFT finished it. No distortion of lower symmetry was looked for, except any that an order of spins or orbitals brings, so the crystal may be unstable against one.", "The values with spin–orbit coupling rest on a further run, with no atom moved. All the others leave it out.", "The hull is built from a list of measured and predicted phases of these elements, in the same method. Most of those were relaxed by a learned potential and then loosely by DFT, which in a few left the potential's cell as it was.", "A label such as Cl1 counts that element's sites, in the structure's order.", "Our list of phases has no other structure of this formula, so none was compared.", "The gap of a halide in r²SCAN+rVV10 is typically 25 to 35% too narrow, by our tests."], "caution": "Some of these results are doubtful; see the notes after them.", "values": {"formation_energy_eV_per_atom": -2.001, "energy_above_hull_meV_per_atom": 0, "cohesive_energy_eV_per_atom": 3.47, "band_gap_eV": 1.48, "density_g_per_cm3": 3.46, "volume_Å3_per_atom": 28.4, "magnetic_order": "none", "formation_energy_with_spin_orbit_eV_per_atom": -1.999, "band_gap_with_spin_orbit_eV": 1.48, "dimensions_of_bonding": 3, "is_polar": false, "nearest_neighbours_Å": {"Sb–Cl": 2.38, "Lu–Cl": 2.56, "Rb–Cl": 3.39}, "neighbours": {"Rb": "12 Cl (4 at 3.39, 4 at 3.61 and 4 at 3.72 Å) [RbCl₁₂ cuboctahedron]", "Lu": "6 Cl (4 at 2.56 and 2 at 2.58 Å) [LuCl₆ octahedron]", "Sb": "6 Cl (2 at 2.38 and 4 at 2.40 Å) [SbCl₆ octahedron]", "Cl1 and Cl3": "1 Lu at 2.56 to 2.58 Å and 4 Rb at 3.39 to 3.61 Å", "Cl2 and Cl4": "1 Sb at 2.38 to 2.40 Å and 4 Rb at 3.61 to 3.72 Å"}, "lowest_mixture_of_other_formulas": [{"formula": "Rb3LuCl6", "space_group": "C2/c", "share_of_atoms": 0.556, "formation_energy_eV_per_atom": -2.504, "structure_is_from": "the Materials Project"}, {"formula": "RbSbCl6", "space_group": "C2/c", "share_of_atoms": 0.444, "formation_energy_eV_per_atom": -1.365, "structure_is_from": "the Materials Project"}], "energy_above_that_mixture_meV_per_atom": -3}, "structure": {"cell": {"a": 7.188, "c": 9.896}, "sites": [["Rb", "4i", 0, 0.5, 0.2262], ["Lu", "1a", 0, 0, 0], ["Sb", "1d", 0.5, 0.5, 0.5], ["Cl", "2g", 0, 0, 0.2605], ["Cl", "2h", 0.5, 0.5, 0.2591], ["Cl", "4j", 0.252, 0.252, 0], ["Cl", "4k", 0.2642, 0.2642, 0.5]], "relaxed_in": "r²SCAN+rVV10", "before_relaxation": {"source": "a guess, made by putting other elements into another crystal's structure, and relaxing or resizing it with learned potentials", "space_group": "P4/mmm", "cell": {"a": 7.269, "c": 10.137}, "sites": [["Rb", "4i", 0, 0.5, 0.2213], ["Lu", "1a", 0, 0, 0], ["Sb", "1d", 0.5, 0.5, 0.5], ["Cl", "2g", 0, 0, 0.2536], ["Cl", "2h", 0.5, 0.5, 0.2636], ["Cl", "4j", 0.2489, 0.2489, 0], ["Cl", "4k", 0.2663, 0.2663, 0.5]]}}, "notes_on_the_results": {"notes": ["The formation energy is relative to bcc Rb, hcp Lu (ferromagnetic in r²SCAN+rVV10, unlike the real metal; the moments lower that metal by about 25 meV per Lu atom), rhombohedral Sb and Cl₂ molecules.", "The relaxed crystal is itself among the listed phases, one built by analogy with a form of Rb₄InSbCl₁₂.", "No moments survive from a start with parallel spins.", "Whether the band gap is direct is left open, since the calculated cell is nearly 4 copies of a smaller one, whose bands it folds together."], "on_the_method": {"known_error": "On compounds with a large volume per atom in our tests, it missed measured formation enthalpies by 0.06 eV per atom and volumes by 1.7% on average. Its competing phases and elements may have used any of our builds. Put on one zero, their energies agreed within 0.13 meV per atom in nine of ten, but about one magnetic run in fifty ended in another state."}}, "run_times": {"relaxation_and_ground_state": ["The learned potential PET-MAD, first guess at the structure, which DFT may not use (18 atoms): 11 s on 4 vCPUs (AMD EPYC).", "r²SCAN+rVV10 single point, 3 runs (18 atoms): from 19 s (18 k-points) to 55 s (36 k-points, spin-polarised) on 4 vCPUs (Intel Xeon), summing to 1.9 min.", "r²SCAN+rVV10 relaxation (18 atoms, 36 k-points, 6 steps): 14 s on 16 vCPUs (Intel Xeon).", "r²SCAN+rVV10 single point with band energies (18 atoms, 36 k-points, bands at 29 k-points): 9 s on 16 vCPUs (AMD EPYC).", "r²SCAN+rVV10 single point with band energies (18 atoms, 36 k-points, bands at 3 k-points): 16 s on 4 vCPUs (Intel Xeon).", "r²SCAN+rVV10+SOC single point with band energies (18 atoms, 18 k-points, bands at 10 k-points): 18 s on 16 vCPUs (AMD EPYC).", "Together these used 20 vCPU-minutes."]}}